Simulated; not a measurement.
{"formula": "Sb2Te2Se", "space_group": "R3m", "property": "one free layer's structure and bands, and the energy to peel it off the crystal", "method": {"name": "r²SCAN+rVV10", "program": "dft", "known_error": "In our tests its exfoliation energies lay within the wide scatter of measurements for three crystals and 35% under the one measurement for a fourth, the gaps of 11 monolayers were on average a fifth narrower than tunnelling spectra give on a substrate (which itself narrows them), and the ionisation energies of three dichalcogenides were within 0.15 eV of the usual values on a substrate, so that with the narrow gaps their affinities came out 0.4 to 0.6 eV too large, while wide-gap BN's ionisation energy was 1.5 eV too small."}, "notes": ["A layer's two faces differ, and the crystal's layers all point one way, so the free layer's energy includes that of the field across it, which the crystal lacks.", "Here k is in the reciprocal vectors of the layer's cell.", "The layer is polar, so its ionisation energies and affinities are for its lower face and then its upper one, by the heights in its structure.", "The layer's values leave out spin–orbit coupling, which can narrow a gap by several tenths of an eV, and move its edges, where they have Sb or Te states.", "The shortest contact between the crystal's layers is Te–Se.", "The layer was relaxed with about 14 Å of vacuum between its images, keeping its symmetry, and wasn't tested for distortions or unstable vibrations. Its cell is converged to about 0.3% by its stress, with any steps made between relaxations in fixed cells.", "The space group and the ground state are the bulk crystal's, as are the sizes of the errors in the later notes, though their warnings about the method hold for the layer too.", "The remaining notes are on the crystal's structure and ground state.", "The ground state's two gaps alone don't show whether spin–orbit coupling has inverted the bands.", "Without spin–orbit coupling, a narrow gap in r²SCAN+rVV10 of a compound of Sb, Te, Hg or Tl can be too wide as well as too narrow.", "With spin–orbit coupling a gap in r²SCAN+rVV10 is usually too narrow, unless the bands are inverted, so it needn't be nearer the real one than the gap without."], "caution": "Some of these results are doubtful; see the notes after them.", "structure": {"free_layer": {"layer_group_in_its_standard_setting": "p3m1", "cell": {"a": 4.179, "b": 4.179, "gamma": 120.0}, "columns": ["element", "x", "y", "height_Å"], "atoms": [["Sb", 0.3333, 0.6667, -2.182], ["Sb", 0.0, 0.0, 1.883], ["Te", 0.6667, 0.3333, -0.15], ["Te", 0.3333, 0.6667, 3.628], ["Se", 0.0, 0.0, -3.628]], "relaxed_in": "r²SCAN+rVV10"}, "bulk_crystal": {"cell": {"a": 4.202, "c": 30.187}, "sites": [["Sb", "3a", 0, 0, 0], ["Sb", "3a", 0, 0, 0.1995], ["Te", "3a", 0, 0, 0.3906], ["Te", "3a", 0, 0, 0.5986], ["Se", "3a", 0, 0, 0.8178]], "relaxed_in": "r²SCAN+rVV10", "starting_structure": "a calculated one from the Alexandria database"}}, "values": {"exfoliation_energy_meV_per_Å2": 21.5, "exfoliation_energy_meV_per_atom": 66, "layer_band_gap_eV": 0.95, "layer_gap_is_direct": null, "layer_least_direct_gap_eV": 0.97, "layer_least_direct_gap_at": "a point 0.2 of the way from Γ to M", "layer_ionisation_energy_eV": [5.63, 5.07], "layer_electron_affinity_eV": [4.68, 4.11], "layer_step_in_vacuum_level_eV": 0.57, "layer_magnetic_order": "none", "layer_thickness_between_outermost_nuclei_Å": 7.26, "layer_strain_when_freed_percent": -0.6, "layer_spacing_in_the_crystal_Å": 10.06, "shortest_contact_between_layers_Å": 3.73}, "ground_state": {"method": "r²SCAN+rVV10", "program": "dft", "energy_above_hull_meV_per_atom": 30, "magnetic_order": "none"}, "notes_on_the_results": {"notes": ["The layer's gap comes out indirect, with its valence top at a point near k = (0.07, 0.05) and its conduction bottom at a point 0.2 of the way from Γ to M, but by under 0.1 eV, too little for the method to settle.", "The layer's gap in HSE06 isn't given, since that is set up only for a layer with a gap of its own whose two faces' vacuum levels differ by under 0.5 eV.", "In the DFT code's r²SCAN+rVV10, with no dipole correction, the layer's gap is 0.68 eV with spin–orbit coupling and 0.95 eV without. Without the dipole correction, the field of the layer's images can move both these results, so neither can be set against the 0.95 eV that it has with that correction.", "The gap with spin–orbit coupling isn't given as a value, since its run lacks a dipole correction.", "The remaining notes are on the crystal's structure and ground state.", "The crystal lies 30 meV per atom above another structure of this formula, a measured one (COD 9007591) in space group R-3m."]}, "run_times": {"this_property": ["r²SCAN+rVV10 single point, 8 runs (5 atoms): from 6 s (36 k-points, cell with vacuum) to 18 s (256 k-points) on 4 vCPUs (AMD EPYC), summing to 80 s.", "r²SCAN+rVV10 relaxation in a fixed cell, 3 runs (5 atoms, 64 k-points, cell with vacuum): from 11 s (5 steps) to 14 s (6 steps) on 4 vCPUs (AMD EPYC), summing to 36 s.", "r²SCAN+rVV10 single point with band energies, 8 runs (5 atoms, 36 k-points, cell with vacuum): from 7 s (bands at 30 k-points) to 22 s (bands at 58 k-points) on 4 vCPUs (AMD EPYC), summing to 99 s.", "r²SCAN+rVV10+SOC single point with band energies, 2 runs (5 atoms, 25 k-points, cell with vacuum): 10 s (bands at 12 k-points) and 12 s (with a search for the band edges over many further k-points) on 16 vCPUs (AMD EPYC).", "Together these used 20 vCPU-minutes."]}}